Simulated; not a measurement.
{"formula": "K3Mn2Cl2F5", "space_group": "I4/mmm", "property": "electric field gradients and quadrupole couplings", "method": {"name": "r²SCAN+U (U = 1.7 eV on Mn)", "program": "dft", "known_error": "In our tests on 74 crystals, none a known magnet or with a U, 83 quadrupole couplings lay typically 10% from the measured ones, but small ones can be far off, and in four salts with nearly degenerate d orbitals Fe's Mössbauer splittings were mostly 1.6 to 3 times too large."}, "notes": ["The gradients are for atoms at rest. Vzz is the tensor's principal value of largest size. A coupling is the size of eQVzz/h, for the isotope's tabulated quadrupole moment Q (Stone, IAEA, INDC(NDS)-0833, 2021). A site's number counts its element's sites in the structure's order.", "The gradients are those of the magnetic state, whose order, uneven filling of the orbitals or slight distortion can give a site a gradient or an asymmetry that the structure's symmetry forbids. Where it makes a site's atoms differ, the largest is given. An NQR line leaves out the hyperfine field of that order, which would split it.", "The remaining notes are on the crystal's structure and ground state.", "In our tests on five chlorides and bromides, the gap in r²SCAN with a U was up to 1.5 eV too narrow. We have tested no fluoride, whose gap may be several eV too narrow.", "r²SCAN+U can choose the wrong magnetic order, or give one to a crystal that really has none."], "values": {"sites": {"K1": {"Vzz_1e21_V_per_m2": 0.068, "asymmetry": 0.0, "isotope": "39K", "quadrupole_coupling_size_MHz": 0.099, "highest_NQR_line_MHz": 0.049}, "K2": {"Vzz_1e21_V_per_m2": 1.08, "asymmetry": 0.0, "isotope": "39K", "quadrupole_coupling_size_MHz": 1.58, "highest_NQR_line_MHz": 0.791}, "Mn": {"Vzz_1e21_V_per_m2": -0.57, "asymmetry": 0.0, "isotope": "55Mn", "quadrupole_coupling_size_MHz": 4.53, "highest_NQR_line_MHz": 1.36}, "Cl": {"Vzz_1e21_V_per_m2": 5.07, "asymmetry": 0.0, "Vzz_axis": "along c (towards a neighbouring Mn)", "isotope": "35Cl", "quadrupole_coupling_size_MHz": 10.0, "highest_NQR_line_MHz": 5.0}, "F1": {"Vzz_1e21_V_per_m2": 6.35, "asymmetry": 0.0}, "F2": {"Vzz_1e21_V_per_m2": 6.2, "asymmetry": 0.12}}}, "structure": {"cell": {"a": 4.272, "c": 23.717}, "sites": [["K", "2a", 0, 0, 0], ["K", "4e", 0, 0, 0.1699], ["Mn", "4e", 0, 0, 0.4123], ["Cl", "4e", 0, 0, 0.3062], ["F", "2b", 0, 0, 0.5], ["F", "8g", 0, 0.5, 0.085]], "relaxed_in": "r²SCAN+U (U = 1.7 eV on Mn)", "starting_structure": "a calculated one from the Alexandria database"}, "ground_state": {"method": "r²SCAN+U", "program": "dft", "energy_above_hull_meV_per_atom": 0, "magnetic_order": "antiferromagnetic"}, "notes_on_the_results": {"notes": ["By Löwdin's projections, Cl's p orbital along the axis of Vzz holds 1.87 electrons, and the two across it 1.94 each on average. These counts move charge from anions to cations, so they compare only between sites with like neighbours, and to about 0.03 electron. In our tests an imbalance of under 0.2 electron followed the gradient poorly."]}, "run_times": {"this_property": ["r²SCAN+U single point with electric field gradients (24 atoms, 100 k-points, spin-polarised): 51 s on 16 vCPUs (Intel Xeon).", "r²SCAN+U single point (24 atoms, 100 k-points, spin-polarised): 28 s on 16 vCPUs (AMD EPYC).", "Together these used 21 vCPU-minutes."]}}